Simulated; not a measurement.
{"formula": "BaRh(SO4)2", "space_group": "P-1", "property": "electric field gradients and quadrupole couplings", "method": {"name": "r²SCAN", "program": "dft", "known_error": "In our tests on 74 crystals, none a known magnet or with a U, 83 quadrupole couplings lay typically 10% from the measured ones, but small ones can be far off, and in four salts with nearly degenerate d orbitals Fe's Mössbauer splittings were mostly 1.6 to 3 times too large."}, "notes": ["The gradients are for atoms at rest. Vzz is the tensor's principal value of largest size. A coupling is the size of eQVzz/h, for the isotope's tabulated quadrupole moment Q (Stone, IAEA, INDC(NDS)-0833, 2021). A site's number counts its element's sites in the structure's order.", "The gradients are those of the magnetic state, whose order, uneven filling of the orbitals or slight distortion can give a site a gradient or an asymmetry that the structure's symmetry forbids. Where it makes a site's atoms differ, the largest is given. An NQR line leaves out the hyperfine field of that order, which would split it.", "The remaining notes are on the crystal's structure and ground state.", "r²SCAN can choose the wrong magnetic order, or give one to a crystal that really has none."], "caution": "The crystal's structure or ground state is in some doubt; see the notes after the results.", "values": {"sites": {"Ba": {"Vzz_1e21_V_per_m2": -16.6, "asymmetry": 0.56, "isotope": "137Ba", "quadrupole_coupling_size_MHz": 94.9, "highest_NQR_line_MHz": 49.9}, "Rh": {"Vzz_1e21_V_per_m2": -6.98, "asymmetry": 0.32}, "S": {"Vzz_1e21_V_per_m2": -1.75, "asymmetry": 0.55, "isotope": "33S", "quadrupole_coupling_size_MHz": 2.94, "highest_NQR_line_MHz": 1.55}, "O1": {"Vzz_1e21_V_per_m2": 14.8, "asymmetry": 0.33, "Vzz_axis": "towards a neighbouring S", "isotope": "17O", "quadrupole_coupling_size_MHz": 9.13, "highest_NQR_line_MHz": 2.68}, "O2": {"Vzz_1e21_V_per_m2": 14.3, "asymmetry": 0.46, "Vzz_axis": "towards a neighbouring S", "isotope": "17O", "quadrupole_coupling_size_MHz": 8.83, "highest_NQR_line_MHz": 2.55}, "O3": {"Vzz_1e21_V_per_m2": 13.3, "asymmetry": 0.05, "Vzz_axis": "towards a neighbouring S", "isotope": "17O", "quadrupole_coupling_size_MHz": 8.23, "highest_NQR_line_MHz": 2.47}, "O4": {"Vzz_1e21_V_per_m2": 13.1, "asymmetry": 0.12, "Vzz_axis": "towards a neighbouring S", "isotope": "17O", "quadrupole_coupling_size_MHz": 8.14, "highest_NQR_line_MHz": 2.43}}}, "structure": {"cell": {"a": 4.746, "b": 4.884, "c": 8.005, "alpha": 81.22, "beta": 85.87, "gamma": 67.67}, "sites": [["Ba", "1a", 0, 0, 0], ["Rh", "1b", 0, 0, 0.5], ["S", "2i", 0.3903, 0.3732, 0.2841], ["O", "2i", 0.2393, 0.2736, 0.4336], ["O", "2i", 0.2717, 0.8079, 0.7097], ["O", "2i", 0.2906, 0.3339, 0.1209], ["O", "2i", 0.3357, 0.6912, 0.2836]], "relaxed_in": "r²SCAN", "starting_structure": "a calculated one from the Alexandria database"}, "ground_state": {"method": "r²SCAN", "program": "dft", "energy_above_hull_meV_per_atom": 74, "magnetic_order": "ferromagnetic", "kind_of_order_is_decided_in_this_method": false}, "notes_on_the_results": {"notes": ["By Löwdin's projections, O1's p orbital along the axis of Vzz holds 1.43 electrons, and the two across it 1.78 each on average; O2's p orbital along the axis of Vzz holds 1.43 electrons, and the two across it 1.78 each on average; O3's p orbital along the axis of Vzz holds 1.44 electrons, and the two across it 1.78 each on average. These counts move charge from anions to cations, so they compare only between sites with like neighbours, and to about 0.03 electron. In our tests such counts followed large changes of a gradient, but not always those of about 10%.", "The remaining notes are on the crystal's structure and ground state.", "The crystal's relaxation began in space group C2/m with 12 atoms in the primitive cell, and didn't keep that symmetry.", "The magnetic order is undecided, since the lowest states are too close to rank with confidence.", "The gap depends on the order: in r²SCAN and on the same k-points, another state, with opposed spins and no net moment, has a gap that is 0.05 eV narrower.", "Without a U, the gap in r²SCAN of a compound with moments on an open d shell can be several times too narrow.", "The ground state leaves out spin–orbit coupling, which is strong on Rh, and can change or remove the moments, and with them the order and any gap."]}, "run_times": {"this_property": ["r²SCAN single point with electric field gradients (24 atoms, 112 k-points, spin-polarised): 43 s on 16 vCPUs (AMD EPYC).", "r²SCAN single point (24 atoms, 112 k-points, spin-polarised): 57 s on 16 vCPUs (AMD EPYC).", "Together these used 27 vCPU-minutes."]}}